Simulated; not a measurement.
{"series": "Fluorite oxides with 1 In on cation sites and 1 Ta on cation sites, in a cell of 32 formula units, stress-free", "what_changes": "the host", "about": "These values are gathered from the members' own records, and the series may have further members that aren't given here. A pair of members is compared in the methods that have both. The methods disagree on it if two put it in opposite orders, each by more than any stated margin, and it's otherwise too close to tell if one is within that margin. Signs are counted likewise. A percentage is null where the mean size is within the margin. Agreement between methods doesn't show that they're right.", "quantities": [{"quantity": "the monoclinic (P2₁/c) phase's energy over the polar phase's, in meV per formula unit", "methods_and_checks": ["DFT, from structures that the learned potential PET-MAD proposed. Each semilocal functional has its own relaxations, and any other method is a single point on those of r²SCAN+rVV10. The nearest checks against measurements follow, for r²SCAN+rVV10. The tetragonal phase's energy over the monoclinic's at 0 K, against the heats of that change in hot HfO2 and ZrO2: 28% too high on 2 values (mark 30%); the change is 98% off. This missed our marks. Whether the dopants with which one lab found a high remanent polarisation (Y, La, Sr, Ba, Nd, Sm and Er) favour polar over monoclinic HfO2, at 6.25%, more than those with a low one (Al, Ga, In, Mg, Co and Ni): 42 of 42 pairs go the right way. This met our marks. The order within either group wasn't tested. Which way HfO2's phases move with more Y, Sr, Ba, Mg or Ce, against experiment: 5 of 6 go the right way. This met our marks. The wrong one is Mg's."], "members": [{"member": "Hf0.5Zr0.5O2", "r²SCAN+rVV10": -36.2, "r²SCAN": -52.7, "PBEsol": -53.3, "LDA": -41.2, "HSE06": -62.4}, {"member": "HfO2", "r²SCAN+rVV10": -41.4, "r²SCAN": -58.6, "PBEsol": -57.6, "LDA": -46.6, "HSE06": -66.3}, {"member": "ZrO2", "r²SCAN+rVV10": -31.9, "r²SCAN": -47.8, "PBEsol": -49.9, "LDA": -37.0, "HSE06": -59.2}], "agreement": {"margin": 2.0, "all methods": {"on_each_member's_sign": {"agree": 3, "disagree": 0}, "on_each_pair's_order": {"agree": 3, "disagree": 0}}, "r²SCAN against r²SCAN+rVV10": {"on_each_member's_sign": {"agree": 3, "disagree": 0}, "on_each_pair's_order": {"agree": 3, "disagree": 0}, "mean_difference": -16.5, "mean_absolute_difference_as_percent_of_the_mean_size": 45.3, "mean_absolute_difference_in_changes_between_members_as_percent_of_their_mean_size": 13.7}, "PBEsol against r²SCAN+rVV10": {"on_each_member's_sign": {"agree": 3, "disagree": 0}, "on_each_pair's_order": {"agree": 3, "disagree": 0}, "mean_difference": -17.1, "mean_absolute_difference_as_percent_of_the_mean_size": 46.8, "mean_absolute_difference_in_changes_between_members_as_percent_of_their_mean_size": 18.9}, "LDA against r²SCAN+rVV10": {"on_each_member's_sign": {"agree": 3, "disagree": 0}, "on_each_pair's_order": {"agree": 3, "disagree": 0}, "mean_difference": -5.1, "mean_absolute_difference_as_percent_of_the_mean_size": 14.0, "mean_absolute_difference_in_changes_between_members_as_percent_of_their_mean_size": 2.1}, "HSE06 against r²SCAN+rVV10": {"on_each_member's_sign": {"agree": 3, "disagree": 0}, "on_each_pair's_order": {"agree": 3, "disagree": 0}, "mean_difference": -26.1, "mean_absolute_difference_as_percent_of_the_mean_size": 71.6, "mean_absolute_difference_in_changes_between_members_as_percent_of_their_mean_size": 25.3}}}, {"quantity": "the tetragonal (P4₂/nmc) phase's energy over the polar phase's, in meV per formula unit", "methods_and_checks": ["DFT, from structures that the learned potential PET-MAD proposed. Each semilocal functional has its own relaxations, and any other method is a single point on those of r²SCAN+rVV10. The nearest checks against measurements follow, for r²SCAN+rVV10. The tetragonal phase's energy over the monoclinic's at 0 K, against the heats of that change in hot HfO2 and ZrO2: 28% too high on 2 values (mark 30%); the change is 98% off. This missed our marks. Whether the dopants with which one lab found a high remanent polarisation (Y, La, Sr, Ba, Nd, Sm and Er) favour polar over monoclinic HfO2, at 6.25%, more than those with a low one (Al, Ga, In, Mg, Co and Ni): 42 of 42 pairs go the right way. This met our marks. The order within either group wasn't tested. Which way HfO2's phases move with more Y, Sr, Ba, Mg or Ce, against experiment: 5 of 6 go the right way. This met our marks. The wrong one is Mg's."], "members": [{"member": "Hf0.5Zr0.5O2", "r²SCAN+rVV10": 53.9, "r²SCAN": 55.0, "PBEsol": 50.8, "LDA": 41.6, "HSE06": 53.4}, {"member": "HfO2", "note": "Its own record lists a doubt. Of the Hf and Zr that could have eight bonds in the tetragonal cell, fewer keep them in r²SCAN (27%) and PBEsol (27%) than in r²SCAN+rVV10 (100%). So that cell has distorted there, and part of the difference between the functionals is one of structure.", "r²SCAN+rVV10": 77.8, "PBEsol": 69.2, "LDA": 67.6, "HSE06": 72.4}, {"member": "ZrO2", "r²SCAN+rVV10": 29.4, "r²SCAN": 31.9, "PBEsol": 28.8, "LDA": 15.2, "HSE06": 33.5}]}, {"quantity": "the polar phase's gap, in eV", "methods_and_checks": ["DFT, from structures that the learned potential PET-MAD proposed. Each semilocal functional has its own relaxations, and any other method is a single point on those of r²SCAN+rVV10. The gap counts a defect's level. The nearest checks against measurements follow. The HSE06 gap, against a film of Hf0.5Zr0.5O2: 6% too high on 1 value (mark 10%). This met our marks."], "members": [{"member": "Hf0.5Zr0.5O2", "r²SCAN+rVV10": 4.2, "r²SCAN": 4.21, "PBEsol": 3.69, "LDA": 3.69, "HSE06": 5.34}, {"member": "HfO2", "r²SCAN+rVV10": 4.22, "r²SCAN": 4.23, "PBEsol": 3.72, "LDA": 3.71, "HSE06": 5.37}, {"member": "ZrO2", "r²SCAN+rVV10": 4.13, "r²SCAN": 4.14, "PBEsol": 3.62, "LDA": 3.62, "HSE06": 5.25}], "agreement": {"margin": 0.03, "all methods": {"on_each_member's_sign": {"agree": 3, "disagree": 0}, "on_each_pair's_order": {"agree": 2, "disagree": 0, "too_close_to_tell": 1}}, "r²SCAN against r²SCAN+rVV10": {"on_each_member's_sign": {"agree": 3, "disagree": 0}, "on_each_pair's_order": {"agree": 2, "disagree": 0, "too_close_to_tell": 1}, "mean_difference": 0.01, "mean_absolute_difference_as_percent_of_the_mean_size": 0.2, "mean_absolute_difference_in_changes_between_members_as_percent_of_their_mean_size": 0.0}, "PBEsol against r²SCAN+rVV10": {"on_each_member's_sign": {"agree": 3, "disagree": 0}, "on_each_pair's_order": {"agree": 2, "disagree": 0, "too_close_to_tell": 1}, "mean_difference": -0.507, "mean_absolute_difference_as_percent_of_the_mean_size": 12.1, "mean_absolute_difference_in_changes_between_members_as_percent_of_their_mean_size": 11.1}, "LDA against r²SCAN+rVV10": {"on_each_member's_sign": {"agree": 3, "disagree": 0}, "on_each_pair's_order": {"agree": 2, "disagree": 0, "too_close_to_tell": 1}, "mean_difference": -0.51, "mean_absolute_difference_as_percent_of_the_mean_size": 12.2, "mean_absolute_difference_in_changes_between_members_as_percent_of_their_mean_size": 0.0}, "HSE06 against r²SCAN+rVV10": {"on_each_member's_sign": {"agree": 3, "disagree": 0}, "on_each_pair's_order": {"agree": 2, "disagree": 0, "too_close_to_tell": 1}, "mean_difference": 1.14, "mean_absolute_difference_as_percent_of_the_mean_size": 27.2, "mean_absolute_difference_in_changes_between_members_as_percent_of_their_mean_size": 33.3}}}, {"quantity": "the barrier to uniform reversal by the tetragonal structure, in meV per formula unit", "methods_and_checks": ["DFT, from structures that the learned potential PET-MAD proposed. Each semilocal functional has its own relaxations, and any other method is a single point on those of r²SCAN+rVV10. A barrier is its top over the starting state, so it leaves out the larger climb from any lower structure on the way. Barriers have no measured values. The nearest checks against measurements follow, for r²SCAN+rVV10. The steepest slope of a uniform reversal's energy against its polarisation, on the route where it's least, against the coercive fields along c of (111) HfO2 films with Ce, Y or Zr: 7.7 times as large on 5 values (mark 50%). This missed our marks. Films switch by nuclei and moving walls."], "members": [{"member": "Hf0.5Zr0.5O2", "r²SCAN+rVV10": 61.4, "r²SCAN": 59.8, "PBEsol": 58.4, "LDA": 56.1, "HSE06": 57.9}, {"member": "HfO2", "r²SCAN+rVV10": 83.6, "r²SCAN": 87.1, "PBEsol": 77.6, "LDA": 76.5, "HSE06": 76.9}, {"member": "ZrO2", "r²SCAN+rVV10": 41.9, "r²SCAN": 40.6, "PBEsol": 41.1, "LDA": 39.2, "HSE06": 40.5}], "agreement": {"margin": 2.0, "all methods": {"on_each_member's_sign": {"agree": 3, "disagree": 0}, "on_each_pair's_order": {"agree": 3, "disagree": 0}}, "r²SCAN against r²SCAN+rVV10": {"on_each_member's_sign": {"agree": 3, "disagree": 0}, "on_each_pair's_order": {"agree": 3, "disagree": 0}, "mean_difference": 0.2, "mean_absolute_difference_as_percent_of_the_mean_size": 3.4, "mean_absolute_difference_in_changes_between_members_as_percent_of_their_mean_size": 12.2}, "PBEsol against r²SCAN+rVV10": {"on_each_member's_sign": {"agree": 3, "disagree": 0}, "on_each_pair's_order": {"agree": 3, "disagree": 0}, "mean_difference": -3.27, "mean_absolute_difference_as_percent_of_the_mean_size": 5.2, "mean_absolute_difference_in_changes_between_members_as_percent_of_their_mean_size": 12.5}, "LDA against r²SCAN+rVV10": {"on_each_member's_sign": {"agree": 3, "disagree": 0}, "on_each_pair's_order": {"agree": 3, "disagree": 0}, "mean_difference": -5.03, "mean_absolute_difference_as_percent_of_the_mean_size": 8.1, "mean_absolute_difference_in_changes_between_members_as_percent_of_their_mean_size": 10.6}, "HSE06 against r²SCAN+rVV10": {"on_each_member's_sign": {"agree": 3, "disagree": 0}, "on_each_pair's_order": {"agree": 3, "disagree": 0}, "mean_difference": -3.87, "mean_absolute_difference_as_percent_of_the_mean_size": 6.2, "mean_absolute_difference_in_changes_between_members_as_percent_of_their_mean_size": 12.7}}}, {"quantity": "the barrier to uniform reversal across the cation planes, in meV per formula unit", "methods_and_checks": ["DFT, from structures that the learned potential PET-MAD proposed. Each semilocal functional has its own relaxations, and any other method is a single point on those of r²SCAN+rVV10. A barrier is its top over the starting state, so it leaves out the larger climb from any lower structure on the way. Barriers have no measured values. The nearest checks against measurements follow, for r²SCAN+rVV10. The steepest slope of a uniform reversal's energy against its polarisation, on the route where it's least, against the coercive fields along c of (111) HfO2 films with Ce, Y or Zr: 7.7 times as large on 5 values (mark 50%). This missed our marks. Films switch by nuclei and moving walls."], "members": [{"member": "Hf0.5Zr0.5O2", "r²SCAN+rVV10": 147.8, "r²SCAN": 161.2, "PBEsol": 150.8, "LDA": 146.6, "HSE06": 180.2}, {"member": "HfO2", "r²SCAN+rVV10": 165.8, "r²SCAN": 179.4, "PBEsol": 165.4, "LDA": 161.1, "HSE06": 196.8}, {"member": "ZrO2", "r²SCAN+rVV10": 129.9, "r²SCAN": 142.9, "PBEsol": 135.1, "LDA": 131.2, "HSE06": 163.9}], "agreement": {"margin": 2.0, "all methods": {"on_each_member's_sign": {"agree": 3, "disagree": 0}, "on_each_pair's_order": {"agree": 3, "disagree": 0}}, "r²SCAN against r²SCAN+rVV10": {"on_each_member's_sign": {"agree": 3, "disagree": 0}, "on_each_pair's_order": {"agree": 3, "disagree": 0}, "mean_difference": 13.3, "mean_absolute_difference_as_percent_of_the_mean_size": 9.0, "mean_absolute_difference_in_changes_between_members_as_percent_of_their_mean_size": 1.7}, "PBEsol against r²SCAN+rVV10": {"on_each_member's_sign": {"agree": 3, "disagree": 0}, "on_each_pair's_order": {"agree": 3, "disagree": 0}, "mean_difference": 2.6, "mean_absolute_difference_as_percent_of_the_mean_size": 1.9, "mean_absolute_difference_in_changes_between_members_as_percent_of_their_mean_size": 15.6}, "LDA against r²SCAN+rVV10": {"on_each_member's_sign": {"agree": 3, "disagree": 0}, "on_each_pair's_order": {"agree": 3, "disagree": 0}, "mean_difference": -1.53, "mean_absolute_difference_as_percent_of_the_mean_size": 1.6, "mean_absolute_difference_in_changes_between_members_as_percent_of_their_mean_size": 16.7}, "HSE06 against r²SCAN+rVV10": {"on_each_member's_sign": {"agree": 3, "disagree": 0}, "on_each_pair's_order": {"agree": 3, "disagree": 0}, "mean_difference": 32.5, "mean_absolute_difference_as_percent_of_the_mean_size": 22.0, "mean_absolute_difference_in_changes_between_members_as_percent_of_their_mean_size": 8.4}}}, {"quantity": "the barrier on the lowest free path found, in meV per formula unit", "methods_and_checks": ["DFT, from structures that the learned potential PET-MAD proposed. Each semilocal functional has its own relaxations, and any other method is a single point on those of r²SCAN+rVV10. A barrier is its top over the starting state, so it leaves out the larger climb from any lower structure on the way. On a free path the rows of atoms needn't reverse in step, so its barrier depends on the cell's size. The main method is r²SCAN+rVV10. The other methods have only the saddle that is highest in the main one. Barriers have no measured values. The nearest checks against measurements follow, for r²SCAN+rVV10. The steepest slope of a uniform reversal's energy against its polarisation, on the route where it's least, against the coercive fields along c of (111) HfO2 films with Ce, Y or Zr: 7.7 times as large on 5 values (mark 50%). This missed our marks. Films switch by nuclei and moving walls."], "members": [{"member": "Hf0.5Zr0.5O2", "r²SCAN+rVV10": 56.7, "r²SCAN": 56.2, "PBEsol": 53.5, "LDA": 49.2}, {"member": "HfO2", "r²SCAN+rVV10": 59.2, "PBEsol": 58.4, "LDA": 58.2}, {"member": "ZrO2", "r²SCAN+rVV10": 38.1, "r²SCAN": 37.3, "PBEsol": 37.0, "LDA": 32.9, "HSE06": 37.3}]}, {"quantity": "the polarisation that reverses by the tetragonal structure, in μC/cm²", "methods_and_checks": ["DFT, from structures that the learned potential PET-MAD proposed. Each semilocal functional has its own relaxations, and any other method is a single point on those of r²SCAN+rVV10. The nearest checks against measurements follow, for r²SCAN+rVV10. The polarisation by the tetragonal route, against spontaneous ones inferred from Y-doped HfO2 films: 12% off on 3 values (mark 20%). This met our marks. That polarisation, against √3 times the remanent one of (111) HfO2 films with Ce, Y or Zr: 2.1 times as large on 5 values (mark 20%); the changes are 46% off; 2 of 2 go the right way. This missed our marks. A remanent value counts only the part of a film that is polar and switches."], "members": [{"member": "Hf0.5Zr0.5O2", "r²SCAN+rVV10": 53.6, "r²SCAN": 51.6, "PBEsol": 54.2, "LDA": 56.5}, {"member": "HfO2", "r²SCAN+rVV10": 53.9, "r²SCAN": 51.8, "PBEsol": 54.2, "LDA": 56.7}, {"member": "ZrO2", "r²SCAN+rVV10": 53.5, "r²SCAN": 51.3, "PBEsol": 54.2, "LDA": 56.3}], "agreement": {"margin": 0.3, "all methods": {"on_each_member's_sign": {"agree": 3, "disagree": 0}, "on_each_pair's_order": {"agree": 0, "disagree": 0, "too_close_to_tell": 3}}, "r²SCAN against r²SCAN+rVV10": {"on_each_member's_sign": {"agree": 3, "disagree": 0}, "on_each_pair's_order": {"agree": 1, "disagree": 0, "too_close_to_tell": 2}, "mean_difference": -2.1, "mean_absolute_difference_as_percent_of_the_mean_size": 3.9, "mean_absolute_difference_in_changes_between_members_as_percent_of_their_mean_size": null}, "PBEsol against r²SCAN+rVV10": {"on_each_member's_sign": {"agree": 3, "disagree": 0}, "on_each_pair's_order": {"agree": 0, "disagree": 0, "too_close_to_tell": 3}, "mean_difference": 0.533, "mean_absolute_difference_as_percent_of_the_mean_size": 1.0, "mean_absolute_difference_in_changes_between_members_as_percent_of_their_mean_size": null}, "LDA against r²SCAN+rVV10": {"on_each_member's_sign": {"agree": 3, "disagree": 0}, "on_each_pair's_order": {"agree": 1, "disagree": 0, "too_close_to_tell": 2}, "mean_difference": 2.83, "mean_absolute_difference_as_percent_of_the_mean_size": 5.3, "mean_absolute_difference_in_changes_between_members_as_percent_of_their_mean_size": null}}}, {"quantity": "the polarisation that reverses across the cation planes, in μC/cm²", "methods_and_checks": ["DFT, from structures that the learned potential PET-MAD proposed. Each semilocal functional has its own relaxations, and any other method is a single point on those of r²SCAN+rVV10. The nearest checks against measurements follow, for r²SCAN+rVV10. The polarisation by the tetragonal route, against spontaneous ones inferred from Y-doped HfO2 films: 12% off on 3 values (mark 20%). This met our marks. That polarisation, against √3 times the remanent one of (111) HfO2 films with Ce, Y or Zr: 2.1 times as large on 5 values (mark 20%); the changes are 46% off; 2 of 2 go the right way. This missed our marks. A remanent value counts only the part of a film that is polar and switches."], "members": [{"member": "Hf0.5Zr0.5O2", "r²SCAN+rVV10": 67.6, "r²SCAN": 68.9, "PBEsol": 67.2, "LDA": 67.0}, {"member": "HfO2", "r²SCAN+rVV10": 68.2, "r²SCAN": 69.6, "PBEsol": 68.0, "LDA": 67.6}, {"member": "ZrO2", "r²SCAN+rVV10": 66.8, "r²SCAN": 68.3, "PBEsol": 66.6, "LDA": 66.4}], "agreement": {"margin": 0.3, "all methods": {"on_each_member's_sign": {"agree": 3, "disagree": 0}, "on_each_pair's_order": {"agree": 3, "disagree": 0}}, "r²SCAN against r²SCAN+rVV10": {"on_each_member's_sign": {"agree": 3, "disagree": 0}, "on_each_pair's_order": {"agree": 3, "disagree": 0}, "mean_difference": 1.4, "mean_absolute_difference_as_percent_of_the_mean_size": 2.1, "mean_absolute_difference_in_changes_between_members_as_percent_of_their_mean_size": 14.3}, "PBEsol against r²SCAN+rVV10": {"on_each_member's_sign": {"agree": 3, "disagree": 0}, "on_each_pair's_order": {"agree": 3, "disagree": 0}, "mean_difference": -0.267, "mean_absolute_difference_as_percent_of_the_mean_size": 0.4, "mean_absolute_difference_in_changes_between_members_as_percent_of_their_mean_size": 14.3}, "LDA against r²SCAN+rVV10": {"on_each_member's_sign": {"agree": 3, "disagree": 0}, "on_each_pair's_order": {"agree": 3, "disagree": 0}, "mean_difference": -0.533, "mean_absolute_difference_as_percent_of_the_mean_size": 0.8, "mean_absolute_difference_in_changes_between_members_as_percent_of_their_mean_size": 14.3}}}]}